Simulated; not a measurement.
{"formula": "ScRh4ZnGa2", "space_group": "P4/mmm", "property": "orbital make-up of the electronic states", "method": {"name": "r²SCAN, with Löwdin's projections of the states", "program": "our DFT code", "known_error": "In our tests on 61 crystals, our DFT code and VASP agreed within 0.05 eV on a centre and 1 point on a share nine times in ten, but another choice of orbitals often changes a share by 10 to 60% of itself, and typically moves a centre by 0.1 eV, or by 0.3 for an early metal's d and 0.7 for a metal's p."}, "notes": ["Our DFT code projects the states on free atoms' orbitals, made orthogonal by Löwdin's method, and our own script averages over energy, so counts and shares are approximate.", "A shell's centre is the mean energy of the middle 80% of its filled states, over all its element's atoms, and its marks are the means around their 10% and 90% points. Its count includes its share of the bonds, so a formally empty shell has one too.", "In our tests against measurement (in arXiv:1505.05245 and arXiv:2007.11150), r²SCAN put the d states of Zn and Cd 1.6 to 3.2 eV too high.", "Energies are from the Fermi level, and states are counted down to −12 eV, or −17 for Sc 3d, Zn 3d, Ga 4s and Ga 4p. A shell may have gaps between its marks, so its centre is a mean and needn't be a level. Weight in a distant band can pull a mark far out, and the centre too.", "Densities of states are of both spins, and are converged to about 5%, except beside narrow peaks and in dips. Those at the Fermi level are averaged over about 0.1 eV, so beside a steep edge they take in its tail.", "The rest of the states lies in shells that aren't named, such as most elements' outer s, or in no orbital, as between the atoms. Most metals' empty p shells aren't projected on, so their neighbours' counts and shares take in part of that weight.", "The d shell of Sc is wide enough to take in part of the neighbours' states, so its weight in the filled states and at the Fermi level can be too high."], "values": {"filled_shells": {"Sc 3d": {"electrons_per_atom": 1.8, "centre_eV": -2.9, "lower_mark_eV": -5.9, "upper_mark_eV": -0.9}, "Rh 4d": {"electrons_per_atom": 8.5, "centre_eV": -2.62, "lower_mark_eV": -4.7, "upper_mark_eV": -1.2}, "Zn 3d": {"electrons_per_atom": 10.0, "centre_eV": -7.19, "lower_mark_eV": -7.4, "upper_mark_eV": -6.2}, "Ga 4s": {"electrons_per_atom": 1.2, "centre_eV": -7.38, "lower_mark_eV": -8.9, "upper_mark_eV": -2.7}, "Ga 4p": {"electrons_per_atom": 2.3, "centre_eV": -3.76, "lower_mark_eV": -6.4, "upper_mark_eV": -1.2}}, "states_at_the_fermi_level_per_eV_per_atom": 0.19, "mean_states_per_eV_per_atom_in_ranges_from_the_fermi_level": {"−1.5 to 0 eV": 0.69, "−0.3 to 0 eV": 0.23, "0 to 0.3 eV": 0.14, "0 to 1.5 eV": 0.37}, "shares_at_the_fermi_level_percent": {"Rh 4d": 65, "Ga 4p": 13, "Sc 3d": 8, "Ga 4s": 3, "Zn 3d": 1, "the rest": 9}, "states_at_the_fermi_level_per_eV_per_atom_of_its_element": {"Sc 3d": 0.12, "Rh 4d": 0.24, "Zn 3d": 0.013, "Ga 4s": 0.024, "Ga 4p": 0.099}}, "structure": {"cell": {"a": 4.289, "c": 6.102}, "sites": [["Sc", "1a", 0, 0, 0], ["Rh", "4i", 0, 0.5, 0.2595], ["Zn", "1d", 0.5, 0.5, 0.5], ["Ga", "1b", 0, 0, 0.5], ["Ga", "1c", 0.5, 0.5, 0]], "relaxed_in": "r²SCAN", "starting_structure": "a calculated one from the Open Quantum Materials Database"}, "ground_state": {"method": "r²SCAN", "program": "our DFT code", "energy_above_hull_meV_per_atom": 0, "magnetic_order": "none"}, "notes_on_the_results": {"notes": ["Within 1.5 eV of the Fermi level the density of states, per eV and atom and averaged over about 0.1 eV, is highest (1.59) at −1.40 eV. Within 1.5 eV of the Fermi level it is lowest (0.14) at +0.15 eV."]}, "run_times": {"this_property": ["Our DFT code, r²SCAN single point with density of states (8 atoms, 384 k-points, 2,475-point k-mesh for the density of states): 35 s on 4 vCPUs (AMD EPYC)."]}}